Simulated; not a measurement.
{"formula": "HgZn3Se4", "space_group": "Pmn2_1", "property": "lattice thermal conductivity", "of": {"temperature_K": 600}, "method": {"name": "the phonons' Boltzmann equation with three-phonon, four-phonon and isotope scattering, and wave-like tunnelling between branches, on forces from r²SCAN+rVV10", "program": "The DFT code, phono3py 4.13 and FourPhonon 1.3, with our own scripts for the force constants", "known_error": "In our tests near 300 K, some in PBEsol, crystals that were too anharmonic for this method or had imaginary modes came out at 0.3 to 4 times the measured value."}, "notes": ["Hg and Zn are ordered here on sites with like surroundings, over which a real sample may mix them at random. The conductivity is the ordered model's. Scattering by disorder is left out, so the disordered alloy's may be several times lower, above all where it mixes unlike masses.", "An element's sites are numbered in the order in which the structure lists them.", "Wavevectors q are in the reciprocal axes of the conventional cell.", "The values leave out spin–orbit coupling.", "The remaining notes are on the crystal's structure and ground state.", "Without spin–orbit coupling, a narrow gap in r²SCAN+rVV10 of a compound of Sb, Te, Hg or Tl can be too wide as well as too narrow."], "caution": "Some of these results are doubtful; see the notes after them.", "structure": {"cell": {"a": 8.127, "b": 7.031, "c": 6.69}, "sites": [["Hg", "2a", 0, 0.1651, 0], ["Zn", "2a", 0, 0.8261, 0.4948], ["Zn", "4b", 0.2495, 0.3357, 0.4927], ["Se", "2a", 0, 0.161, 0.3953], ["Se", "2a", 0, 0.8109, 0.86], ["Se", "4b", 0.2364, 0.6579, 0.3583]], "relaxed_in": "r²SCAN+rVV10", "starting_structure": "a calculated one from the Alexandria database"}, "values": {"conductivity_W_per_m_K": null}, "ground_state": {"method": "r²SCAN+rVV10", "program": "dft", "energy_above_hull_meV_per_atom": 15, "magnetic_order": "none"}, "notes_on_the_results": {"notes": ["The conductivity isn't settled, since in displacements as large as thermal motion's at 600 K the cubic forces are 31.9% of the harmonic ones, and we trust force constants of the lattice at rest only up to 30%. Its phonons' widths are on average 6.0% of their frequencies. The fitted force constants give no imaginary phonon.", "The solution itself came to 1.16 W/(m K), as a mean over directions. That and the figures below may be far off, and count as no values. In our tests, crystals that were too anharmonic mostly came out at 0.4 to 0.9 times their measured conductivities, but CuI at 4 times. The force constants were fitted to the forces in 86 randomly displaced supercells, with Born charges found by perturbation theory with r²SCAN.", "By direction, the solution came to 1.22 W/(m K) along a, 1.04 along b and 1.22 along c.", "The heat capacity is 1.71 MJ/(m³ K). In displacements as large as classical thermal motion's, the cubic forces are 32% of the harmonic ones. The strongest bonds set that figure, which says little of a loosely held atom. Over all the modes, most of which carry little heat, the phonons' widths are on average 6.0% of their frequencies, and would be 3.9% without four-phonon scattering. Four-phonon collisions make 33% of the scattering of those that carry the heat.", "Half of the heat is carried by phonons below 27 cm⁻¹, and nine tenths below 105, in a spectrum that reaches 243. Half is carried by free paths of over 16 nm, in modes that hold 0.62% of the heat capacity. Half is carried by phonons that are faster than 1.7 km/s, and half by those that live longer than 7.5 ps. These medians follow whichever modes still carry the heat, so more scattering can raise them.", "By frequency, in steps of 20 cm⁻¹ from zero, the shares of the heat are 36, 21, 7, 11, 12 and 7%, with 5% above 120. By branch, counted from the lowest at each wavevector, the first 6 carry 24, 25, 5, 2, 1 and 0%, and the other 42 together 43%.", "These are the 8 modes with the largest shares of the heat on this mesh of 441 wavevectors, each with its number of equivalent wavevectors, its frequency, speed and lifetime, and their joint share: branch 2 at q = (0, 0, 1/9), ×2, 9 cm⁻¹, 1.6 km/s, 180 ps, 3.9%; branch 1 at q = (1/7, 0, 0), ×2, 10 cm⁻¹, 1.7 km/s, 140 ps, 3.8%; branch 2 at q = (1/7, 0, 0), ×2, 11 cm⁻¹, 1.9 km/s, 110 ps, 3.5%; branch 1 at q = (0, 1/7, 0), ×2, 12 cm⁻¹, 1.8 km/s, 94 ps, 3.1%; branch 2 at q = (0, 1/7, 0), ×2, 12 cm⁻¹, 1.7 km/s, 83 ps, 2.6%; branch 2 at q = (0, 1/7, 1/9), ×4, 19 cm⁻¹, 2.1 km/s, 34 ps, 2.6%; branch 2 at q = (1/7, 0, 1/9), ×4, 17 cm⁻¹, 2.1 km/s, 37 ps, 2.5%; branch 1 at q = (1/7, 1/7, 0), ×4, 16 cm⁻¹, 1.7 km/s, 52 ps, 2.5%. The modes nearest Γ also stand for the longer waves that the mesh misses, so their shares, and those of the lowest frequencies, depend on the mesh. The four-phonon rates are sampled at random, so the lifetime and share of a mode that is scattered mostly that way can be far off.", "It would be 54% higher without four-phonon scattering, 1% higher with one isotope of each element, and the same by relaxation times, which treat every collision as resisting the flow. Tunnelling between modes gives 16% of it, or 0.19 W/(m K), which is left out of the shares of the heat above. Our own correction for the longest sound waves, which phono3py's mesh samples poorly, gives 13% of the conductivity. In grains of 100 nm, whose walls scatter every phonon, it is 0.88 W/(m K), or 76% as much. That includes 0.19 W/(m K) of tunnelling, which was calculated again with the walls' scattering added to the modes' widths. Of the heat in those grains, tunnelling aside, half is carried below 58 cm⁻¹ and nine tenths below 111, and the lowest three branches carry 39%. With tunnelling, the conductivity within such a grain is 0.94 W/(m K) along a, 0.77 along b and 0.93 along c. Tunnelling isn't calculated again for the mean values without four-phonon scattering and with one isotope of each element, but is held at 0.19 W/(m K).", "By the fitted force constants, the lowest optical mode at Γ is 30 cm⁻¹, moving the atoms mostly along a, with 71% of its kinetic energy on Hg and 22% on Se (22% on Se3); and the lowest mode of the waves that double the cell, at q = (0, 1/2, 0), is 27 cm⁻¹, moving the atoms mostly along a, with 59% of its kinetic energy on Hg, 28% on Se (19% on Se3) and 13% on Zn. Under 40 cm⁻¹ the fit can be off by tens of cm⁻¹, and can hide a weak instability. A mode can be low because its atoms are heavy, so these shares needn't show which atom is held most loosely.", "At 600 K its phonons are strongly damped. Heat then also shifts their frequencies, which is left out, and can change the value by a third or more.", "A separate calculation of its harmonic spectrum, by frozen waves, found no imaginary mode at its own wavevectors."]}, "run_times": {"this_property": ["Drawing of randomly displaced supercells: 2 s on 4 vCPUs (Intel Xeon).", "r²SCAN+rVV10 single point, 90 runs: from 17 s (48 atoms, 6 k-points) to 86 s (80 atoms, 12 k-points) on 16 vCPUs (AMD EPYC), summing to 48 min.", "r²SCAN DFPT permittivity and Born charges with their ground state (16 atoms, 72 k-points, 294-point k-mesh for the density and further k-points of its own for the field's response): 3.8 min on 16 vCPUs (AMD EPYC).", "phono3py and FourPhonon, phonon Boltzmann transport with three-phonon scattering and randomly sampled four-phonon processes, after a fit of force constants to given forces (16 atoms, 441 three-phonon q-points): 4.2 min on 16 vCPUs (AMD EPYC).", "Together these used 15 vCPU-hours."]}}